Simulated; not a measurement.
{"formula": "MnCo3Ga2", "space_group": "Cmmm", "property": "plasma frequency and Fermi velocity", "method": {"name": "r²SCAN", "program": "The DFT code and BoltzTraP2 26.3.1", "known_error": "In our tests on 28 metals, its plasma frequencies missed the measured ones by 13% in the median and were mostly too high, most of all in the magnets Fe and FeSn, at 1.7 and 2.6 times the measured."}, "notes": ["BoltzTraP2 interpolated the bands from 648 irreducible k-points. The sums over the Fermi surface are at 300 K, without spin–orbit coupling. The plasma frequency is Drude's, unscreened. All electrons are taken to have one mean free path λ, which isn't calculated. Correlations that make electrons heavier are left out.", "These are the figures of the magnetic order that is given, and can change much with that order.", "The remaining notes are on the crystal's structure and ground state.", "r²SCAN puts the magnetic metals Cr, Fe and Co too low in energy beside many of their compounds, so one that has been made can seem unstable, most of all where that element is among its competing phases.", "r²SCAN can give a metal moments that are too large, or that the real one lacks, and can choose the wrong order."], "values": {"plasma_frequency_eV": 2.87, "rms_fermi_velocity_1e5_m_per_s": 2.87, "resistivity_times_mean_free_path_1e-16_ohm_m2": 19.3, "lowest_plasma_frequency_eV": 1.28, "highest_plasma_frequency_eV": 3.7, "resistivity_times_mean_free_path_along_best_axis_1e-16_ohm_m2": 12.6, "resistivity_times_mean_free_path_along_worst_axis_1e-16_ohm_m2": 68.4}, "structure": {"cell": {"a": 3.989, "b": 11.938, "c": 2.967}, "sites": [["Mn", "2a", 0, 0, 0], ["Co", "2c", 0.5, 0, 0.5], ["Co", "4j", 0, 0.1702, 0.5], ["Ga", "4i", 0, 0.339, 0]], "relaxed_in": "r²SCAN", "starting_structure": "a calculated one from the Alexandria database"}, "ground_state": {"method": "r²SCAN", "program": "dft", "energy_above_hull_meV_per_atom": 14, "magnetic_order": "antiferromagnetic"}, "notes_on_the_results": {"notes": ["The plasma frequency is 3.70 eV along a, 3.06 along c and 1.28 along b, with a root mean square of 2.87.", "The resistivity times λ is 12.6 × 10⁻¹⁶ Ω m² along a, 16.3 along c and 68.4 along b, with a harmonic mean of 19.3.", "The remaining notes are on the crystal's structure and ground state.", "The crystal lies 14 meV per atom above another structure of this formula, one built by analogy with a form of TiCo₃Ga₂, in space group P-3m1."]}, "run_times": {"this_property": ["r²SCAN single point with band energies, 6 runs (12 atoms, 594 k-points, spin-polarised): from 20 s to 36 s (both of those: bands at 324 k-points) on 16 vCPUs, summing to 2.9 min.", "BoltzTraP2, band interpolation and Boltzmann transport, 3 runs (12 atoms, 14 bands): from 5 s (104 irreducible k-points) to 7 s (648 irreducible k-points) on 4 vCPUs (AMD EPYC), summing to 17 s.", "Together these used 48 vCPU-minutes."]}}